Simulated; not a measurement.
{"formula": "CaLa5Au6", "space_group": "Immm", "property": "optical response and colour of a metal", "method": {"name": "r²SCAN", "program": "dft", "known_error": "In our tests on 21 metals, its reflectance near 633 nm missed the measured one by 4 percentage points in the median, but by 19 to 28 in copper, TiN and AuAl₂, and in an earlier test by 38 in VN."}, "notes": ["The spectrum is that of independent particles, without local fields or spin–orbit coupling. The free electrons' damping isn't calculated, but taken as 0.1 eV. The transitions between bands are smeared by 0.1 eV, and their lifetimes, which would smooth peaks and dips, are left out.", "A reflectance is a flat surface's at normal incidence, and the colour is that of its mirror reflection in daylight. They and ε are means over polarisations. The film is free-standing and has that mean ε, and the sunlight is AM1.5G. The sphere is far smaller than the wavelength, and a value for a range is a mean over photon energy. The dip is the lowest clear local minimum from 390 to 750 nm, and its place is only rough.", "r²SCAN puts the filled d bands of Au too high, so any transitions from them begin too low, in a true metal by some tenths of an eV. r²SCAN misplaces the f levels of La, so the transitions from or to them are unreliable.", "The lowest plasmon is taken as the first energy at which ε₁ rises through zero with an ε₂ under 2, or under 5 if that zero is sharp. The strongest peak of energy loss can lie far higher. Over 8 eV ε₁ often grazes zero, so the plasmon can be many eV wide, and another zero could have counted. Its energy hasn't been tested against measurement."], "values": {"unscreened_plasma_energy_of_free_electrons_eV": 4.09, "least_unscreened_plasma_energy_over_polarisations_eV": 3.88, "polarisation_of_plasmon_and_onset": "along a", "lowest_plasmon_eV": 10.6, "interband_onset_eV": null, "reflectance_percent": {"450 nm": 43, "550 nm": 67, "633 nm": 61, "650 nm": 59}, "permittivity_at_633_nm": {"ε1": -7.5, "ε2": 16}, "dip_in_reflectance": {"wavelength_nm": 720, "reflectance_percent": 58}, "interband_ε2": {"0.5 eV": 62, "0.75 eV": 36, "1 eV": 25, "1.25 eV": 16, "1.5 eV": 13, "2 eV": 15, "3 eV": 3.6, "5 eV": 8.8}, "plasmonic_quality_−ε1/ε2_at_633_nm": 0.48, "colour_CIELAB": {"L*": 84, "a*": -8, "b*": 20, "C*": 21}, "sunlight_absorbed_by_an_opaque_piece_percent": 37, "daylight_through_a_10_nm_film_percent": 40, "width_of_hyperbolic_range_eV": 0.0, "absorption_of_a_small_sphere_in_water_um2_per_um3": {"400 to 700 nm": 36, "700 to 1350 nm": 6.9}, "mean_interband_ε2_from_800_to_2500_nm": 27}, "structure": {"cell": {"a": 5.315, "b": 7.483, "c": 15.924}, "sites": [["Ca", "2a", 0, 0, 0], ["La", "2d", 0.5, 0, 0.5], ["La", "4i", 0, 0, 0.331], ["La", "4j", 0.5, 0, 0.1599], ["Au", "4h", 0, 0.2414, 0.5], ["Au", "8l", 0, 0.2537, 0.1679]], "relaxed_in": "r²SCAN", "starting_structure": "a calculated one from the Alexandria database"}, "ground_state": {"method": "r²SCAN", "program": "dft", "energy_above_hull_meV_per_atom": 50, "magnetic_order": "none"}, "notes_on_the_results": {"notes": ["The free electrons' plasma energy is 4.09 eV (4.3 along a, 4.0 along b and 3.9 along c). The plasmon is given for light polarised along a, where the crystal conducts best. That polarisation's ε₁ first rises through zero at 3.01 eV, but with an ε₂ of 3.9 that is too damped to count as a plasmon. With such a loss a zero counts only if its width is under a fifth of its energy, and this one's width is 0.83 eV. The lowest zero that is sharp, or has little loss, is the plasmon at 10.60 eV.", "Up to 8 eV, the mean ε₂ of the transitions between bands has a local peak of 11 at 4.7 eV. For light polarised along a, the ε₂ of the transitions between bands is already over 1 at 0.3 eV, the lowest energy that is looked at, so no onset is given. A clear window, in which it stays under 1 just above the plasmon, is looked for only where the plasmon lies under 5 eV.", "At 633 nm, depending on the polarisation, it reflects 59% along a, 62% along b and 62% along c, a contrast of 3 points.", "Between 0.5 and 5 eV, a small sphere of it in water absorbs with its most prominent peak at 2.80 eV, where its cross-section for each volume is 61 μm² per μm³ and ε is −2.1 + 4.3i for the polarisation that absorbs most. The sphere's plasmon needs ε₁ near −3.5 and a small ε₂.", "From 5.59 eV to 5.80 eV, ε₁ is negative for one polarisation and positive for another, and that is the widest of several such stretches. But to count as hyperbolic it has to be larger in size than ε₂ in both, and no such range is 0.05 eV wide. Within that stretch it comes nearest at 5.72 eV, where ε is 0.18 + 7.2i along a, −0.05 + 7.0i along b and 0.06 + 6.9i along c."]}, "run_times": {"this_property": ["r²SCAN single point with independent-particle optics (12 atoms, 192 k-points, 96-point k-mesh for the optics, 243 bands, k·p interpolation between the k-points): 3.0 min on 4 vCPUs (Intel Xeon)."]}}